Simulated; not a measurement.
{"material": "amorphous SiO₂/largely crystalline HfO₂ with an oxide layer of 75% Pr and 25% Zr", "family": "dipole layers between amorphous silica and largely crystalline hafnia", "design": {"dopant": "Zr", "codopant": "Pr", "share": 75}, "added_cations_1e14_per_cm2": {"Pr": 5.44, "Zr": 1.81}, "method": "Learned potentials made this structure. NEP89 quenched the two films, and PET-MAD relaxed them, and then, with every mass set to 25 u, melted the middle of the stack at 5000 K, held it at 3200 K for 4.5 ps, cooled it to 1400 K in 9 ps and then to 100 K, and relaxed it. r²SCAN in our DFT code at 500 eV (PAW, Γ point, dipole correction) then relaxed it for up to 12 steps, towards 0.12 eV/Å. Atoms tagged 0 stayed where the potentials put them, and those tagged 2 moved as one body. The undoped stacks' and crystalline oxides' values were calculated beforehand in our DFT code, with the same PAW files. A threshold shift is the vacuum step of a blank, which is the same stack with a layer of HfO₂, less this stack's. The learned potential is poor for open 4f shells, so it melted La in place of Pr, and only the DFT relaxation tells the two apart. There Pr is trivalent, with its 4f electrons held in the core, so their levels are left out of the gap.", "check_against_measurements": "This method missed its check: for six elements, differences between mean shifts were 0.32 V off, where 0.25 was allowed and predicting no change gives 0.44. That supports a large change's direction, and not its size. The other quantities are unchecked. No measured shift was compared for Pr. No measured shift was compared for Zr.", "limits": "There is no silicon channel, gate metal or fixed charge, and the layer was put at the interface by hand. The potentials have no explicit long-range electrostatics. PET-MAD's energies favour large dipoles more than r²SCAN's do, so it probably exaggerates differences between layers. The slab's free faces can set its gap. The melt's height is fixed by an assumed volume for each oxide, which the added thickness mostly repeats.", "note": "This is one small glass. Its step scatters from glass to glass by 0.6 to 1.2 V, depending on the layer, so only the mean of many is a prediction. A state's shares are as our DFT code divides it among the atoms, and another division would give other shares.", "caution": "Some of these results are doubtful; see the notes after them.", "zero_of_the_shifts": "The blank only adds HfO₂ to HfO₂, which should shift nothing, yet its vacuum step lies 0.26 ± 0.05 V from that of the stack with no layer, for an unknown cause. So the zero of these shifts is unsure by about that much, and those from the blank were mostly more negative than the measured ones.", "threshold_shift_of_all_cells_V": {"mean": -0.411, "standard_error": 0.062, "cells": 128, "mean_from_the_stack_with_no_layer": -0.146}, "r2SCAN": {"vacuum_step_hafnia_less_silica_eV": -1.355, "slab_gap_eV": 4.126, "highest_filled_state_shares": {"O": 0.95, "Si": 0.01, "Hf": 0.01, "Pr": 0.03, "Zr": 0.0}, "lowest_empty_state_shares": {"O": 0.4, "Si": 0.0, "Hf": 0.58, "Pr": 0.01, "Zr": 0.0}, "threshold_shift_V": 0.404, "largest_force_left_eV_per_angstrom": 0.096, "dopants": {"Pr": {"effective_coordination_number": 4.88, "oxygen_bond_angstrom": 2.379, "share_of_its_oxygens_on_Si": 0.14, "share_of_its_oxygens_on_Hf": 0.64}, "Zr": {"effective_coordination_number": 5.18, "oxygen_bond_angstrom": 2.098, "share_of_its_oxygens_on_Si": 0.36, "share_of_its_oxygens_on_Hf": 0.36}}, "Si_O_Si_bridges": 45, "oxygens_on_one_Si": 6, "O_O_bonds": 0}, "structure_from_the_learned_potentials": {"cell_angstrom": [10.5, 10.5, 29.0], "elements": "O O O O Si O O Si O O O Si O O Si O O Si O O O O O O O O O O Si O Si O Si O O Si O Si O O O O Si O Si O O Si O O Si Si Si O O Si O O O O O Si Si O Si Si O Si Si Si O O O O O O O O O O Hf Hf Hf Hf Hf O Hf O O Hf Hf O O O O O O O O Hf O O O Hf Hf O Hf O O Hf Hf O Hf O O Hf O O O O O O Hf O O Hf Hf Hf O O Hf Hf Hf O Hf O O O O O O O O O Pr O O O O Zr Pr Pr Pr O O O O O Pr O O Pr Zr O O", "tags": "010000101011000010001100101101100111011101101010101010001111111000110110212121212221211122121222221122121221111222212111122112112111222211111221111111111111111111111", "positions_angstrom": [[1.927, 1.31, 7.418], [8.264, 8.838, 12.291], [3.949, 4.829, 5.647], [0.362, 1.265, 5.297], [1.901, 1.433, 5.786], [4.692, 8.739, 5.163], [6.379, 6.548, 11.919], [2.369, 4.428, 5.777], [1.114, 1.416, 12.163], [0.579, 6.617, 7.221], [0.205, 6.471, 11.755], [4.913, 6.535, 12.657], [9.398, 4.539, 6.998], [5.057, 4.369, 7.848], [8.849, 8.543, 5.843], [2.846, 0.21, 5.271], [9.151, 0.71, 11.784], [0.757, 1.27, 8.535], [10.086, 7.746, 5.122], [2.122, 8.178, 5.642], [0.046, 10.009, 13.854], [8.542, 5.182, 11.172], [7.41, 8.107, 5.21], [7.438, 3.297, 8.223], [5.444, 2.456, 9.942], [5.612, 6.641, 6.457], [4.88, 8.29, 9.655], [2.436, 8.433, 10.286], [5.364, 5.053, 6.417], [0.159, 3.837, 11.624], [3.339, 3.764, 12.837], [6.166, 9.104, 7.281], [8.04, 3.655, 6.746], [2.742, 3.273, 11.373], [0.038, 5.147, 9.34], [8.802, 8.226, 9.027], [9.86, 1.13, 7.73], [0.062, 0.243, 12.41], [4.47, 2.77, 13.354], [0.896, 2.405, 9.643], [2.357, 2.89, 5.224], [8.342, 9.623, 9.726], [7.245, 5.973, 10.657], [6.804, 4.389, 5.936], [1.244, 2.734, 11.199], [1.598, 4.3, 7.233], [4.137, 10.465, 11.065], [5.981, 8.136, 5.973], [6.642, 0.394, 11.238], [1.528, 5.65, 5.022], [5.382, 0.851, 10.319], [9.491, 1.085, 6.143], [6.026, 3.679, 8.992], [8.904, 10.156, 5.691], [3.611, 9.394, 7.469], [0.962, 7.053, 5.704], [5.206, 6.834, 14.216], [10.353, 7.998, 9.493], [7.791, 7.082, 9.593], [0.986, 10.373, 9.3], [3.96, 5.264, 12.482], [8.055, 10.09, 11.278], [3.894, 8.837, 10.858], [8.875, 8.168, 7.417], [4.966, 9.235, 8.36], [0.256, 5.11, 7.736], [4.193, 7.945, 12.163], [10.146, 5.2, 10.934], [3.306, 9.262, 5.87], [0.954, 8.998, 10.08], [5.343, 0.228, 8.852], [8.444, 2.309, 5.923], [2.603, 6.609, 23.916], [4.077, 3.009, 18.146], [2.599, 1.36, 23.918], [4.29, 5.693, 18.14], [6.1, 9.049, 23.974], [0.876, 0.452, 18.262], [4.348, 1.399, 21.964], [9.326, 7.68, 19.031], [9.601, 5.238, 22.444], [4.351, 2.653, 23.548], [0.852, 7.901, 23.546], [9.653, 4.0, 18.324], [7.85, 7.902, 23.546], [1.952, 8.881, 16.915], [0.673, 6.757, 19.913], [2.594, 0.374, 20.33], [7.85, 1.402, 21.963], [0.851, 2.651, 23.547], [0.94, 1.802, 19.856], [2.601, 9.05, 23.978], [4.304, 0.374, 18.258], [0.852, 4.123, 22.158], [0.847, 1.401, 21.962], [2.601, 3.801, 23.976], [9.599, 6.606, 23.916], [7.848, 6.652, 21.961], [0.718, 5.642, 18.314], [2.576, 9.733, 18.63], [6.099, 6.608, 23.916], [9.601, 3.797, 23.969], [4.019, 8.439, 19.098], [2.603, 10.488, 22.449], [9.796, 9.579, 18.547], [6.1, 1.36, 23.918], [6.1, 5.238, 22.445], [8.083, 5.358, 18.117], [9.602, 5.432, 20.347], [7.838, 6.436, 19.778], [4.365, 1.786, 19.788], [7.85, 9.375, 22.158], [6.101, 10.488, 22.448], [9.601, 9.046, 23.969], [6.101, 3.8, 23.973], [7.844, 1.497, 19.754], [4.348, 6.65, 21.959], [10.032, 4.323, 16.26], [2.94, 9.77, 14.685], [2.594, 2.95, 20.137], [6.118, 5.422, 20.326], [4.35, 4.123, 22.159], [4.35, 7.9, 23.546], [8.259, 2.558, 17.937], [2.452, 1.597, 15.922], [7.851, 2.653, 23.547], [5.853, 9.49, 18.407], [2.637, 4.386, 18.418], [4.351, 9.373, 22.159], [2.594, 5.804, 20.184], [1.288, 3.258, 15.629], [4.562, 6.663, 19.805], [9.602, 10.488, 22.446], [0.854, 9.374, 22.16], [2.601, 5.238, 22.446], [7.85, 4.124, 22.157], [6.077, 0.199, 20.274], [1.089, 8.618, 19.475], [9.631, 2.74, 20.003], [9.569, 0.185, 20.276], [0.987, 3.054, 18.118], [9.601, 1.356, 23.919], [0.85, 6.649, 21.962], [9.816, 9.53, 16.542], [8.257, 1.145, 15.918], [6.252, 4.919, 9.99], [6.808, 0.047, 14.492], [6.412, 7.788, 19.353], [5.58, 8.846, 16.548], [1.223, 10.478, 15.638], [7.023, 8.393, 14.362], [10.368, 6.627, 16.284], [3.447, 7.74, 15.564], [9.016, 7.19, 14.47], [6.244, 2.331, 16.029], [0.506, 9.351, 11.618], [2.07, 3.792, 13.868], [2.348, 4.769, 16.464], [6.098, 3.917, 17.554], [7.795, 10.397, 18.278], [10.457, 1.665, 15.395], [4.646, 1.12, 14.866], [10.357, 7.829, 13.167], [6.197, 2.676, 19.662], [1.192, 7.344, 14.534]]}, "structure_after_r2SCAN": {"cell_angstrom": [10.5, 10.5, 29.0], "elements": "O O O O Si O O Si O O O Si O O Si O O Si O O O O O O O O O O Si O Si O Si O O Si O Si O O O O Si O Si O O Si O O Si Si Si O O Si O O O O O Si Si O Si Si O Si Si Si O O O O O O O O O O Hf Hf Hf Hf Hf O Hf O O Hf Hf O O O O O O O O Hf O O O Hf Hf O Hf O O Hf Hf O Hf O O Hf O O O O O O Hf O O Hf Hf Hf O O Hf Hf Hf O Hf O O O O O O O O O Pr O O O O Zr Pr Pr Pr O O O O O Pr O O Pr Zr O O", "tags": "010000101011000010001100101101100111011101101010101010001111111000110110212121212221211122121222221122121221111222212111122112112111222211111221111111111111111111111", "positions_angstrom": [[1.927, 1.31, 7.418], [8.27, 9.024, 12.314], [3.949, 4.829, 5.647], [0.362, 1.265, 5.297], [1.901, 1.433, 5.786], [4.692, 8.739, 5.163], [6.387, 6.693, 11.84], [2.369, 4.428, 5.777], [1.187, 1.539, 12.072], [0.579, 6.617, 7.221], [0.14, 6.566, 11.793], [4.994, 6.728, 12.674], [9.398, 4.539, 6.998], [5.057, 4.369, 7.848], [8.849, 8.543, 5.843], [2.846, 0.21, 5.271], [9.203, 0.836, 11.61], [0.757, 1.27, 8.535], [10.086, 7.746, 5.122], [2.122, 8.178, 5.642], [0.038, 10.29, 13.811], [8.523, 5.255, 11.169], [7.41, 8.107, 5.21], [7.438, 3.297, 8.223], [5.412, 2.486, 9.908], [5.612, 6.641, 6.457], [4.858, 8.315, 9.668], [2.418, 8.441, 10.308], [5.364, 5.053, 6.417], [0.132, 3.905, 11.59], [3.358, 3.98, 12.762], [6.166, 9.104, 7.281], [8.04, 3.655, 6.746], [2.724, 3.526, 11.296], [0.027, 5.212, 9.34], [8.787, 8.26, 9.02], [9.86, 1.13, 7.73], [0.089, 0.411, 12.329], [4.45, 2.929, 13.234], [0.922, 2.459, 9.591], [2.357, 2.89, 5.224], [8.31, 9.658, 9.698], [7.23, 6.024, 10.624], [6.804, 4.389, 5.936], [1.27, 2.872, 11.13], [1.598, 4.3, 7.233], [4.103, 10.533, 10.999], [5.981, 8.136, 5.973], [6.635, 0.47, 11.209], [1.528, 5.65, 5.022], [5.366, 0.892, 10.282], [9.491, 1.085, 6.143], [6.03, 3.698, 8.99], [8.904, 10.156, 5.691], [3.611, 9.394, 7.469], [0.962, 7.053, 5.704], [5.33, 7.114, 14.208], [10.33, 8.04, 9.515], [7.773, 7.108, 9.54], [1.002, 10.387, 9.298], [4.034, 5.468, 12.5], [8.068, 10.21, 11.225], [3.87, 8.907, 10.848], [8.875, 8.168, 7.417], [4.966, 9.235, 8.36], [0.256, 5.11, 7.736], [4.2, 8.114, 12.21], [10.125, 5.288, 10.939], [3.306, 9.262, 5.87], [0.946, 9.026, 10.094], [5.361, 0.234, 8.83], [8.444, 2.309, 5.923], [2.793, 7.203, 23.801], [4.258, 3.54, 18.029], [2.789, 1.954, 23.804], [4.514, 6.237, 18.025], [6.291, 9.644, 23.859], [1.038, 0.971, 18.144], [4.538, 1.994, 21.849], [9.542, 8.2, 18.856], [9.792, 5.832, 22.329], [4.541, 3.247, 23.433], [1.042, 8.496, 23.431], [9.84, 4.549, 18.215], [8.04, 8.496, 23.431], [2.08, 9.281, 16.839], [0.886, 7.312, 19.806], [2.791, 0.932, 20.183], [8.04, 1.996, 21.848], [1.041, 3.246, 23.432], [1.139, 2.354, 19.727], [2.792, 9.644, 23.863], [4.482, 0.91, 18.079], [1.043, 4.718, 22.043], [1.037, 1.995, 21.847], [2.792, 4.395, 23.861], [9.79, 7.2, 23.801], [8.038, 7.246, 21.846], [0.939, 6.161, 18.233], [2.751, 10.26, 18.476], [6.289, 7.203, 23.801], [9.791, 4.392, 23.854], [4.201, 9.026, 19.075], [2.794, 11.082, 22.334], [9.976, 10.125, 18.463], [6.291, 1.954, 23.804], [6.291, 5.832, 22.33], [8.262, 5.923, 18.008], [9.794, 6.015, 20.239], [8.03, 7.005, 19.668], [4.53, 2.327, 19.652], [8.041, 9.969, 22.043], [6.291, 11.083, 22.333], [9.792, 9.64, 23.854], [6.292, 4.394, 23.858], [8.02, 2.05, 19.642], [4.539, 7.244, 21.844], [10.194, 4.855, 16.201], [3.001, 10.218, 14.572], [2.774, 3.516, 20.019], [6.322, 5.991, 20.214], [4.541, 4.717, 22.044], [4.541, 8.494, 23.431], [8.422, 3.107, 17.845], [2.537, 2.019, 15.902], [8.042, 3.247, 23.432], [6.009, 10.018, 18.292], [2.844, 4.954, 18.274], [4.541, 9.967, 22.044], [2.8, 6.376, 20.073], [1.393, 3.714, 15.606], [4.758, 7.226, 19.691], [9.793, 11.082, 22.331], [1.045, 9.968, 22.045], [2.792, 5.832, 22.331], [8.041, 4.719, 22.042], [6.248, 0.755, 20.145], [1.267, 9.185, 19.397], [9.829, 3.29, 19.893], [9.719, 0.734, 20.17], [1.175, 3.578, 17.994], [9.792, 1.95, 23.804], [1.04, 7.243, 21.847], [9.965, 9.981, 16.471], [8.361, 1.669, 15.84], [6.254, 4.938, 9.986], [6.896, 0.472, 14.56], [6.608, 8.347, 19.244], [5.647, 9.242, 16.488], [1.303, 10.926, 15.511], [7.04, 8.779, 14.452], [10.454, 7.244, 16.334], [3.447, 8.125, 15.34], [9.001, 7.56, 14.567], [6.408, 2.938, 15.9], [0.509, 9.455, 11.615], [2.115, 4.105, 13.797], [2.539, 5.278, 16.327], [6.312, 4.458, 17.516], [7.952, 10.95, 18.138], [10.572, 2.122, 15.252], [4.76, 1.576, 14.978], [10.289, 8.014, 13.137], [6.369, 3.23, 19.579], [1.22, 7.698, 14.455]]}, "notes_on_the_results": {"known_limit": "Where our DFT code holds a lanthanide's 4f shell in the core, it uses pslibrary's PAW files with an added f projector. That projector was set by agreement with VASP, so a repeat in VASP isn't wholly independent. "}, "run_times": ["melt and quench of 2 cells with the learned potential PET-MAD, 64 runs (165 atoms): 2,134 to 5,197 s each on 4 vCPUs (AMD EPYC, Intel Xeon).", "r²SCAN relaxation in our DFT code, 128 runs (165 atoms): 143 to 984 s each on 16 vCPUs (AMD EPYC, Intel Xeon).", "HSE06 single point in our DFT code, 4 runs (165 atoms): 661 to 1,002 s each on 16 vCPUs (AMD EPYC, Intel Xeon)."]}